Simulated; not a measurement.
{"formula": "TiOF", "space_group": "Pmmn", "property": "orbital make-up of the electronic states", "method": {"name": "r²SCAN+U+rVV10 (U = 1.4 eV on Ti), with Löwdin's projections of the states", "program": "our DFT code", "known_error": "In our tests on eleven compounds of Cr to Ni, VASP's U, which acts on other orbitals than our DFT code's, gave the d states 1 to 9 points more of the valence edge, in one made the lowest empty state another band's, and moved the d states' centre up by up to 0.4 eV and the anion's p down by up to 0.6 in the five where those were compared, while another choice of orbitals often changes a share by 10 to 60% of itself."}, "notes": ["Our DFT code projects the states on free atoms' orbitals, made orthogonal by Löwdin's method, and our own script averages over energy, so counts and shares are approximate.", "A shell's centre is the mean energy of the middle 80% of its filled states, over all its element's atoms, and its marks are the means around their 10% and 90% points. Its count includes its share of the bonds, so a formally empty shell has one too.", "What a shell has below the lowest energy that is counted, as in the 2s bands of N, O and F, is left out, so its count can be short.", "Energies are from the valence-band top, and states are counted down to −12 eV. A shell may have gaps between its marks, so its centre is a mean and needn't be a level. Weight in a distant band can pull a mark far out, and the centre too.", "The U lowers the filled states of the shell that it acts on and raises the empty ones, so these figures depend on its size.", "The shares of the highest filled and the lowest empty state are means over any states that are degenerate with them. Those within 0.3 eV can differ, since a flatter band nearby can outweigh that state.", "The rest of the states lies in shells that aren't named, such as most elements' outer s, or in no orbital, as between the atoms. Most metals' empty p shells aren't projected on, so their neighbours' counts and shares take in part of that weight.", "The remaining notes are on the crystal's structure and ground state.", "r²SCAN+U+rVV10 can choose the wrong magnetic order, or give one to a crystal that really has none.", "A U can give moments to a compound with one d electron that really has none, as it does the metal SrVO₃, and VO₂, whose ions really pair."], "caution": "The crystal's structure or ground state is in some doubt; see the notes after the results.", "structure": {"origin_choice": 2, "cell": {"a": 3.284, "b": 3.767, "c": 5.47}, "sites": [["Ti", "2a", 0.25, 0.25, 0.1796], ["O", "2b", 0.25, 0.75, 0.0773], ["F", "2b", 0.25, 0.75, 0.6008]], "relaxed_in": "r²SCAN+U+rVV10 (U = 1.4 eV on Ti)", "starting_structure": "a calculated one from the Open Quantum Materials Database"}, "values": {"filled_shells": {"Ti 3d": {"electrons_per_atom": 2.0, "centre_eV": -3.28, "lower_mark_eV": -6.8, "upper_mark_eV": -0.1}, "O 2p": {"electrons_per_atom": 5.0, "centre_eV": -4.86, "lower_mark_eV": -6.7, "upper_mark_eV": -3.5}, "F 2p": {"electrons_per_atom": 5.6, "centre_eV": -6.1, "lower_mark_eV": -7.1, "upper_mark_eV": -4.7}}, "shares_within_0.3_eV_of_the_valence_band_top_percent": {"Ti 3d": 88, "O 2p": 6, "F 2p": 4, "the rest": 2}, "shares_within_0.3_eV_of_the_conduction_band_bottom_percent": {"Ti 3d": 96, "O 2p": 2, "F 2p": 1, "the rest": 1}, "shares_of_the_highest_filled_state_percent": {"Ti 3d": 77, "O 2p": 13, "F 2p": 6, "the rest": 4}, "shares_of_the_lowest_empty_state_percent": {"Ti 3d": 100}}, "ground_state": {"method": "r²SCAN+U+rVV10", "program": "our DFT code", "energy_above_hull_meV_per_atom": 21, "magnetic_order": "antiferromagnetic"}, "notes_on_the_results": {"notes": ["The remaining notes are on the crystal's structure and ground state.", "The crystal lies 21 meV per atom above another structure of this formula, one from our own calculations in space group Pmn2_1.", "The electrons with a U may settle in several states, and this is the lowest that a search found in this cell."]}, "run_times": {"this_property": ["Our DFT code, r²SCAN+U+rVV10 single point with density of states (12 atoms, 168 k-points, 1,275-point k-mesh for the density of states, spin-polarised): 47 s on 16 vCPUs (Intel Xeon)."]}}